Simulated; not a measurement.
{"formula": "CoCrO4H2", "space_group": "P-3m1", "property": "magnetic ground state among collinear orders", "method": {"name": "r²SCAN+U (U = 2.3 eV on Co and 1 eV on Cr)", "program": "dft", "known_error": "On oxides and halides with a U in our tests, it told rightly whether a magnet has a net moment or is an antiferromagnet in 158 of 184, missed measured ordered moments by 0.3 μB on average, and gave an order to 10 of 11 that really have none. Its competing phases and elements may have used any of our builds. Put on one zero, their energies agreed within 0.13 meV per atom in nine of ten, but about one magnetic run in fifty ended in another state."}, "notes": ["The moments are spins alone, and a site's is that within a sphere whose radius is about 0.4 of its atom's shortest bond.", "In our tests on oxides, the gap in r²SCAN with a U missed measured ones by 0.5 eV on average, and was about as often too wide as too narrow."], "caution": "Some of these results are doubtful; see the notes after them.", "values": {"magnetic_order": "antiferromagnetic", "kind_of_order_is_decided_in_this_method": true, "net_moment_μB_per_formula_unit": 0.0, "site_moments_μB": {"Cr": [2.4, -2.4]}, "list_of_orders": [{"order": "spins opposed in 2/3 of the Cr–Cr pairs at 2.92 Å, 1/3 at 5.06 Å and all at 8.71 Å", "energy_meV_per_magnetic_atom": -26}, {"order": "spins opposed in 2/3 of the Cr–Cr pairs at 2.92 Å, 1/3 at 5.06 Å and half at 8.71 Å", "energy_meV_per_magnetic_atom": -25}, {"order": "the ground state's order (spins opposed in 2/3 of the Cr–Cr pairs at 2.92 Å, 1/3 at 5.06 Å and none at 8.71 Å)", "energy_meV_per_magnetic_atom": -25}, {"order": "spins opposed in 2/3 of the Cr–Cr pairs at 2.92 Å, 2/3 at 5.06 Å and none at 8.71 Å", "energy_meV_per_magnetic_atom": -24}, {"order": "parallel spins", "energy_meV_per_magnetic_atom": 0}]}, "structure": {"cell": {"a": 2.911, "c": 8.741}, "sites": [["Co", "1a", 0, 0, 0], ["Cr", "1b", 0, 0, 0.5], ["O", "2d", "1/3", "2/3", 0.1071], ["O", "2d", "1/3", "2/3", 0.3815], ["H", "2d", "1/3", "2/3", 0.2431]], "relaxed_in": "r²SCAN+U (U = 2.3 eV on Co and 1 eV on Cr)", "starting_structure": "a calculated one from the Open Quantum Materials Database"}, "ground_state": {"method": "r²SCAN+U", "program": "dft", "energy_above_hull_meV_per_atom": 24}, "notes_on_the_results": {"notes": ["By their coarse meshes of k-points, the list's energies can be several meV off.", "Spins are opposed in 2/3 of the Cr–Cr pairs at 2.91 Å. The spins form (110) layers 1.5 Å apart, two up and two down.", "This is the lowest state found from 14 collinear starts. The list's distances and energies, per Cr, are from rougher runs with fewer k-points, on the structure relaxed from parallel spins. With the two compared states relaxed and with the full k-points, this state lies 33 meV per Cr below parallel spins. The order that is lowest in the list has no final run to set against this one, so the pattern of the opposed spins is in doubt. The list leaves out further states, from −24 up.", "By our own fit to the orders' energies, the Cr–Cr pairs at 2.92 Å favour opposed spins, yet this order has 1/3 of them parallel. So a non-collinear order, which this search leaves out, is likely to be lower on the undistorted crystal, although this order's distortion can make up for that.", "In its magnetic order, a distortion strains the crystal by up to 0.2% and shifts atoms by up to 0.02 Å, which is averaged out in the structure that is given.", "A run that starts from free atoms' orbitals, with high parallel spins, ends instead in another insulating state with moments of 3.0 μB. That lies 111 meV per atom above the lowest state that a search of the orbitals finds, with both on a starting guess that a learned potential had relaxed and DFT hadn't."]}}